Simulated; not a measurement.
{"formula": "Ca5Al5Bi", "space_group": "P-6m2", "property": "orbital make-up of the electronic states", "method": {"name": "r²SCAN, with Löwdin's projections of the states", "program": "our DFT code", "known_error": "In our tests on 61 crystals, our DFT code and VASP agreed within 0.05 eV on a centre and 1 point on a share nine times in ten, but another choice of orbitals often changes a share by 10 to 60% of itself, and typically moves a centre by 0.1 eV, or by 0.3 for an early metal's d and 0.7 for a metal's p."}, "notes": ["Our DFT code projects the states on free atoms' orbitals, made orthogonal by Löwdin's method, and our own script averages over energy, so counts and shares are approximate.", "A shell's centre is the mean energy of the middle 80% of its filled states, over all its element's atoms, and its marks are the means around their 10% and 90% points. Its count includes its share of the bonds, so a formally empty shell has one too.", "Energies are from the Fermi level, and states are counted down to −17 eV. A shell may have gaps between its marks, so its centre is a mean and needn't be a level. Weight in a distant band can pull a mark far out, and the centre too.", "Densities of states are of both spins, and are converged to about 5%, except beside narrow peaks and in dips. Those at the Fermi level are averaged over about 0.1 eV, so beside a steep edge they take in its tail.", "The rest of the states lies in shells that aren't named, such as most elements' outer s, or in no orbital, as between the atoms. Most metals' empty p shells aren't projected on, so their neighbours' counts and shares take in part of that weight.", "The empty d shell of Ca is projected on for the shares, and not for the counts.", "The d shell of Ca is wide enough to take in part of the neighbours' states, so its weight at the Fermi level can be too high.", "These states are calculated without spin–orbit coupling, which would split Bi 6p."], "structure": {"cell": {"a": 5.588, "c": 10.434}, "sites": [["Ca", "1a", 0, 0, 0], ["Ca", "2h", "1/3", "2/3", 0.3295], ["Ca", "2i", "2/3", "1/3", 0.2072], ["Al", "2g", 0, 0, 0.296], ["Al", "3k", 0.8286, 0.1714, 0.5], ["Bi", "1c", "1/3", "2/3", 0]], "relaxed_in": "r²SCAN", "starting_structure": "a calculated one, made by putting other elements into a structure from the Materials Project or the Crystallography Open Database and relaxing it with the learned potential PET-OMat"}, "values": {"filled_shells": {"Al 3p": {"electrons_per_atom": 2.7, "centre_eV": -2.69, "lower_mark_eV": null, "upper_mark_eV": -0.7}, "Bi 6s": {"electrons_per_atom": 1.9, "centre_eV": -11.12, "lower_mark_eV": -11.2, "upper_mark_eV": -10.0}, "Bi 6p": {"electrons_per_atom": 4.7, "centre_eV": -2.57, "lower_mark_eV": -3.7, "upper_mark_eV": -1.4}}, "states_at_the_fermi_level_per_eV_per_atom": 0.13, "mean_states_per_eV_per_atom_in_ranges_from_the_fermi_level": {"−1.5 to 0 eV": 0.38, "−0.3 to 0 eV": 0.18, "0 to 0.3 eV": 0.39, "0 to 1.5 eV": 0.61}, "shares_at_the_fermi_level_percent": {"Al 3p": 48, "Ca 3d": 40, "Bi 6p": 2, "Bi 6s": 1, "the rest": 10}, "states_at_the_fermi_level_per_eV_per_atom_of_its_element": {"Ca 3d": 0.11, "Al 3p": 0.14, "Bi 6s": 0.008, "Bi 6p": 0.022}}, "ground_state": {"method": "r²SCAN", "program": "our DFT code", "energy_above_hull_meV_per_atom": 29, "magnetic_order": "none"}, "notes_on_the_results": {"notes": ["Part of Al 3p lies far down, among the s bands, which pull its lower mark down to −6.5 eV, so that isn't given as a value.", "Within 1.5 eV of the Fermi level the density of states, per eV and atom and averaged over about 0.1 eV, is highest (0.89) at the upper end of that range. Within 1.5 eV of the Fermi level it is lowest (0.12) at −0.05 eV."]}, "run_times": {"this_property": ["Our DFT code, r²SCAN single point with density of states, 2 runs (11 atoms, 256 k-points, 1,372-point k-mesh for the density of states): 21 to 27 s each on 16 vCPUs (AMD EPYC).", "Of these, the runs added for the analysis of the shells (methods run: r²SCAN) used 5.6 vCPU-minutes.", "Of these, the runs added for the analysis of the Fermi level (methods run: r²SCAN) used 7.2 vCPU-minutes.", "A calculation may also rest on runs that weren't added for it."]}}